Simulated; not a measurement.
{"formula": "GaAlO3", "space_group": "Pna2_1", "property": "point defect", "of": {"defect": "Ga vacancy", "site": ["Ga", "4a", 0.1848, 0.8421, 0.1862]}, "method": {"name": "r²SCAN supercell at one k-point, searched from several starting structures in PBEsol, corrected for its size, and set against HSE06's band edges", "program": "VASP 6.6.1, with our DFT code for the band edges and the permittivity, and pydefect 0.10.1 for the correction", "known_error": "This sort of defect wasn't checked systematically, but donors' levels deeper than 0.1 eV were 0.4 eV from measured ones on average, and anion vacancies' 0.6 eV, and localised holes were up to 0.8 eV too deep; formation energies were 0.5 eV off for Schottky and Frenkel pairs, nearly all in halides, and a like calculation of neutral oxygen vacancies was 0.8 eV off."}, "notes": ["At a charge of −1 or above, the vacancy's holes can bond the anions around it in many ways. So further starting structures brought those anions together, or moved one towards the empty site. The most promising new structures, if any, were also relaxed in r²SCAN, and count where it finds them clearly lower. A still lower one isn't ruled out.", "The remaining notes are on the crystal's structure and ground state.", "The gap in r²SCAN is typically 20 to 30% too narrow, by our tests."], "caution": "Some of these results are doubtful; see the notes after them.", "values": {"host_band_gap_eV": 5.28, "stable_charges": null, "transition_levels": [{"charges": "0/-2", "above_valence_band_eV": null, "below_conduction_band_eV": null}, {"charges": "-2/-3", "above_valence_band_eV": 3.13, "below_conduction_band_eV": 2.15, "kind": "hole localised at the defect"}], "formation_energy_with_fermi_level_at_valence_band_top_eV": {"+3": 3.56, "+1": 4.31, "0": null, "-1": 7.04, "-2": 7.89, "-3": 11.03}, "formation_energy_with_fermi_level_in_mid_gap_eV": 2.61, "growth_for_these_energies": {"favours_the_defect": "most", "chemical_potentials_from_elements_at_0_K_eV": {"Ga": -3.57}, "in_equilibrium_with": ["the phases into which the crystal would decompose, in its place", "O₂ gas at 1000 K and 1 bar", "solid Ga₂O₃ from the Materials Project"]}, "opposite_growth": {"chemical_potentials_from_elements_at_0_K_eV": {"Ga": -0.18}, "in_equilibrium_with": ["the phases into which the crystal would decompose, in its place", "solid Ga₂O₃ from the Materials Project", "solid GaO from our own calculations"], "adds_to_formation_energy_eV": 3.39}, "unpaired_electrons": {"-2": 1, "-3": 0}, "capture_of_a_carrier": {"charge_before": -2, "captures": "electron", "zero_phonon_line_eV": 2.15, "relaxation_energy_eV": 1.42, "mean_phonon_energy_meV": 68, "huang_rhys_factor": 20.8, "classical_barrier_to_nonradiative_capture_eV": 0.09, "emission_peak_if_radiative_eV": null, "emission_width_at_300_K_eV": null}}, "structure": {"cell": {"a": 4.94, "b": 8.513, "c": 9.063}, "sites": [["Ga", "4a", 0.1811, 0.1495, 0], ["Ga", "4a", 0.1848, 0.8421, 0.1862], ["Al", "4a", 0.1787, 0.4659, 0.2016], ["Al", "4a", 0.1888, 0.1576, 0.4093], ["O", "4a", 0.0175, 0.6793, 0.0592], ["O", "4a", 0.0301, 0.3359, 0.0597], ["O", "4a", 0.0372, 0.0126, 0.5605], ["O", "4a", 0.1491, 0.8308, 0.8223], ["O", "4a", 0.1511, 0.5073, 0.7909], ["O", "4a", 0.1685, 0.155, 0.7954]], "relaxed_in": "r²SCAN", "starting_structure": "a calculated one from the Materials Project"}, "ground_state": {"method": "r²SCAN", "program": "our DFT code", "energy_above_hull_meV_per_atom": 30, "magnetic_order": "none"}, "notes_on_the_results": {"notes": ["Charges from +3 to −3 were calculated, in a supercell of 80 atoms whose images lie 9.8 Å apart. There, at one mean-value k-point, away from Γ, VASP relaxed 57 defect structures with PBEsol, and then, with r²SCAN, the best at each charge that the defect held. A relaxation stops, often at its first step in the second functional, once it is predicted to gain under 4 meV more in the first or 8 meV in the second, and that gain is counted. One that runs out of steps may have up to 50 meV left. The size correction (after Kumagai and Oba) uses a static permittivity of 13.6 to 15.5 by axis. Of two sites it is on the one that is lowest at a charge of −3, by 0.35 eV in PBEsol. Its other charges were started only there, and on another site its levels may differ.", "Aligned by the mean electrostatic potential, HSE06's valence-band top lies 0.87 eV below r²SCAN's, and its conduction-band bottom 0.26 eV above r²SCAN's, whose gap is 4.15 eV with the supercell's settings. Unless it is said below, a deep level stays put while those edges move, so its depth changes by that edge's shift.", "The level (0/−2) isn't settled: at a charge of 0, its hole might trap itself in so polar a crystal, and no distortion that would trap it was calculated. At the level (−2/−3) the hole is localised on a single O (one with 2 Al and 1 Ga neighbours). Its energy is taken from the orbital that it empties, in the distorted cell with that orbital filled, since r²SCAN would spread it out, and moves with the valence-band top from r²SCAN to HSE06.", "At a charge of −3, its 6 nearest O (at first 1.88 to 2.01 Å away) move about 0.15 Å outwards. At a charge of +1, one O atom nearby moves 1.8 Å, into the empty site, and then has 2 O at 1.39 to 1.59 Å. At a charge of +3, one O atom nearby moves 1.9 Å, into the empty site, and then has 2 O at 1.48 Å, while one other O atom moves 1.0 Å, and 5 atoms have between them formed 3 O–O bonds of 1.47 to 1.50 Å. At a charge of −2 the defect has the localised hole. 83% of its orbital is on one O, with 8% on another O nearby. The first O's 2 bonds to Al, of 1.79 Å, lengthen by 0.06 Å, and its bond to Ga, of 2.14 Å, lengthens by 0.71 Å. The O moves 0.39 Å relative to those neighbours.", "At a charge of −1 it or the atoms near it can rearrange, but the best such structure that was found misses being stable by 0.34 eV where it comes nearest: one O atom nearby moves 1.0 Å, and then has 1 O at 1.51 Å.", "These energies put the crystal 30 meV per atom above its competing phases of other formulas, which is within the functional's error, so it is taken as level with them, which narrows the chemical potentials' range or fixes them.", "At a charge of −2 the defect can capture an electron from the conduction-band bottom, which frees 2.15 eV. The atoms then move, by 4.5 amu^½ Å in mass-weighted distance, and give 1.42 eV to phonons, so the emission peaks at 0.73 eV. Of that relaxation, 0.48 eV is the correction for the cell's size, mostly for the ions' polarisation beyond it. The motion and its forces are only those within the cell. By the forces that set off that motion, the phonons' mean energy is 68 meV, and so the Huang–Rhys factor is 21. That makes the band 0.73 eV wide at half its height in the cold, and 0.79 eV at 300 K. The two states' parabolas cross 0.09 eV up, which is the classical barrier to capture without light. Any error in HSE06's gap passes into these energies. Stiff modes rule the phonons' mean energy, so the Huang–Rhys factor is a lower bound. By these energies so much of what the capture frees goes to phonons that it would hardly give light, so its peak and width are only for information. In our tests in GaN, this method's emission peaks were 0.15 to 0.9 eV too low.", "These further numbers aren't settled. States at a charge of +2 and 0 aren't counted, since this method can't put a further, loosely held hole on the same footing as the trapped first one. If they are counted, then by r²SCAN's own states, at +3, +2, +1, 0, −1, −2 and −3, without the trapped one, (+2/+1) lies 0.84 eV above the valence-band top, (+1/0) lies 1.35 eV above the valence-band top and (0/−1) lies 1.38 eV above the valence-band top.", "With the Fermi level at the valence-band top, Al on Ga's site and a distant vacancy of Al together cost 2.4 eV less, so there this vacancy may turn into such a pair. The charge +2 came out stable among r²SCAN's own states, so the level that skips it may be false. By this method a hole also traps itself in the perfect crystal, by 1.29 eV, so no more than the rest of its depth binds it to the defect. Whether a charge more positive than 0 is stable isn't known, since that turns on an energy that this method can't give.", "These numbers aren't settled, and are only for information. The charges that came out stable are +3, +1, −2 and −3. With the Fermi level at the valence-band top, the formation energy came out at 6.87 eV or less at a charge of 0. A bound isn't a run's energy, but that of the next charge with a weakly bound carrier added. Counted from the valence-band top, the runs put the level (+3/+1) at 0.38 eV and the level (+1/−2) at 1.19 eV.", "O₂ is taken as no richer than at 1000 K and 1 bar, and all else is at 0 K. With the Fermi level less than 1.61 eV below the conduction-band bottom its energy is below zero, so it would form until it had pushed the Fermi level back.", "The size correction reaches 2.2 eV, so the energy at a charge of −3 is less sure. Only the nearest neighbours are listed, so longer bonds may be left out. HSE06 often makes so wide a gap too narrow, by a few tenths of an eV or, in the widest, by over 2 eV, so levels may lie further from one edge or both than is given, and one just inside the true gap may be missed. The edges' error also passes into the formation energies of charged states, and of those with a shallow or localised carrier.", "Another form of this crystal is 3 meV per atom lower, so this one may be unstable to a distortion that this supercell can't hold."]}, "run_times": {"this_property": ["Our DFT code, r²SCAN single point (40 atoms, 24 k-points): 20 s on 4 vCPUs (AMD EPYC).", "Our DFT code, HSE06 single point with band energies (40 atoms, 16 k-points, bands at 1 k-point): 2.2 min on 16 vCPUs (AMD EPYC).", "Our DFT code, r²SCAN single point with band energies (40 atoms, 54 k-points, bands at 4 k-points): 14 s on 16 vCPUs (AMD EPYC).", "Our DFT code, r²SCAN DFPT Γ-point phonons, permittivity and Born charges with their ground state (40 atoms, 24 k-points, further k-points of its own for the field's response): 2.5 min on 16 vCPUs (AMD EPYC).", "pydefect, finite-size charge corrections, 73 runs: 1 to 4 s each on 4 vCPUs, summing to 2.8 min.", "Its runs, timed or not, include those on the perfect crystal, and any on an element, but not those behind its hull of competing phases."]}}